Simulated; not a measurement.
{"formula": "TiSn9O20", "space_group": "C2/m", "property": "point defect", "of": {"defect": "N on O's site", "site": ["O", "4i", 0.0565, 0, 0.2469]}, "method": {"name": "HSE06 supercell at one k-point, with the atoms held where r²SCAN left them after a search in PBEsol, and corrected for its size", "program": "VASP 6.6.1, with our DFT code for the band gap and the permittivities, and pydefect 0.10.1 for the correction", "known_error": "Only two deep acceptors' levels were checked, which were 0.06 and 0.13 eV deeper than measured."}, "notes": ["VASP then ran HSE06 on three of the defect's structures and on the perfect cell, with the atoms held. Those are the states that were stable in r²SCAN or might become so, and the hybrid hasn't tested any other charge. The valence-band top is the perfect cell's highest level, moved by r²SCAN's step from its k-point to the true top, and the gap of 3.3 eV is HSE06's by our DFT code. These values leave out spin–orbit coupling, which hardly changes the ground state's gap.", "But for a few atoms, the crystal's cell is nearly 5 copies of a smaller one. The smaller cell's bands and phonon branches are folded into this one's zone, so a gap may be direct, or a state or mode lie at Γ, only by that folding.", "Only the nearest neighbours are listed, so longer bonds may be left out.", "In such a compound of Ti, HSE06's gap may be too wide as well as too narrow, and the levels' depths err with it.", "The remaining notes are on the crystal's structure and ground state.", "The gap in r²SCAN is typically 20 to 30% too narrow, by our tests."], "caution": "Some of these results are doubtful; see the notes after them.", "structure": {"cell": {"a": 14.379, "b": 6.705, "c": 7.425, "beta": 92.48}, "sites": [["Ti", "2a", 0, 0, 0], ["Sn", "2c", 0, 0, 0.5], ["Sn", "4i", 0.1976, 0, 0.1988], ["Sn", "4i", 0.1994, 0, 0.7015], ["Sn", "4i", 0.3992, 0, 0.4013], ["Sn", "4i", 0.4012, 0, 0.9022], ["O", "4g", 0, 0.2987, 0], ["O", "4i", 0.0565, 0, 0.2469], ["O", "4i", 0.1329, 0, 0.9428], ["O", "4i", 0.2599, 0, 0.4554], ["O", "4i", 0.338, 0, 0.1451], ["O", "4i", 0.4618, 0, 0.6567], ["O", "8j", 0.1009, 0.1946, 0.5952], ["O", "8j", 0.1999, 0.3056, 0.1976]], "relaxed_in": "r²SCAN", "starting_structure": "a calculated one from the Materials Project"}, "values": {"host_band_gap_eV": 3.27, "stable_charges": [0, -1], "further_charges_may_be_stable": true, "transition_levels": [{"charges": "0/-1", "above_valence_band_eV": 2.08, "below_conduction_band_eV": 1.19}]}, "ground_state": {"method": "r²SCAN", "program": "our DFT code", "energy_above_hull_meV_per_atom": 11, "magnetic_order": "none"}, "notes_on_the_results": {"notes": ["Charges from +1 to −1 were calculated, in a supercell of 90 atoms whose images lie 10.0 Å apart. There, at one mean-value k-point, away from Γ, VASP relaxed eleven defect structures with PBEsol, and then, with r²SCAN, the best at each charge that the defect held. A relaxation stops, often at its first step in the second functional, once it is predicted to gain under 4 meV more in the first or 8 meV in the second, and that gain is counted. One that runs out of steps may have up to 50 meV left. The size correction (after Kumagai and Oba) uses a static permittivity of 12.7 to 17.0 by axis. Of three sites it is on the one that is lowest at a charge of −1, by 0.10 and 0.13 eV in PBEsol. Its other charges were started only there, and on another site its levels may differ. Of the eight sites that O has, only three were calculated.", "The study in r²SCAN has these doubts. At a charge of +1, but for the move of the valence-band top to HSE06's, holes are bound hardly more deeply than in the perfect crystal, if at all, and may lie on the host. So that charge isn't counted. Whether a charge more positive than 0 is stable isn't known, since that turns on an energy that this method can't give. The hybrid ran only on its structures, so a level beside a charge of +1 isn't settled here either.", "As the Fermi level rises through the gap, the defect's charge goes from 0 to −1. (0/−1) lies 2.08 eV above the valence-band top and 1.19 eV below the conduction-band bottom. No positive state was found to be stable in the gap (though the crossing (+1/0) lies only 0.33 eV inside the valence band).", "Counting from the valence-band top, the study from r²SCAN's energies, in the same gap, has (+1/0) at 0.20 eV; (0/−1) at 2.16 eV. Not all of that study's levels are settled.", "At a charge of −1, it has 1 Ti at 1.85 Å and 2 Sn at 2.05 Å, where O had 1 Ti at 1.97 Å and 2 Sn at 2.08 Å. At a charge of 0, with one unpaired electron and 79% of the atoms' spin on one N, it has 1 Ti at 2.05 Å and 2 Sn at 2.10 Å, where O had 1 Ti at 1.97 Å and 2 Sn at 2.08 Å.", "At a charge of +1, HSE06 leaves a force of 1.4 eV/Å, net of any in the perfect cell, on an atom of a localised state that misses being stable by 0.33 eV, so that state might gain up to some tenths of an eV by relaxing."]}, "run_times": {"this_property": ["Our DFT code, r²SCAN single point (30 atoms, 36 k-points): 18 s on 4 vCPUs (Intel Xeon).", "Our DFT code, HSE06 single point (30 atoms, 36 k-points): 89 s on 16 vCPUs (AMD EPYC).", "Our DFT code, r²SCAN single point with band energies (30 atoms, 50 k-points, bands at 4 k-points): 29 s on 4 vCPUs (Intel Xeon Platinum 8488C).", "Our DFT code, r²SCAN DFPT Γ-point phonons, permittivity and Born charges with their ground state (30 atoms, 48 k-points, further k-points of its own for the field's response): 3.4 min on 16 vCPUs (AMD EPYC).", "pydefect, finite-size charge corrections, 12 runs: 2 to 3 s each on 4 vCPUs, summing to 29 s.", "Its runs, timed or not, include those on the perfect crystal, and the semilocal search for the defect's structures."]}}